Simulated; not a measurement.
{"formula": "Cs2PuO5", "space_group": "P4/mmm", "property": "magnetic ground state among collinear orders", "method": {"name": "r²SCAN+rVV10", "program": "dft", "known_error": "On compounds of Ce, Yb and the actinides in our tests, it told rightly whether a magnet has a net moment or is an antiferromagnet in 29 of 41, and gave moments to 30 of 43 that have no magnetic order."}, "notes": ["The values leave out spin–orbit coupling.", "Another structure of this formula, one from Alexandria in space group P4/mmm too, with much the same sites, lies 9 meV per atom below the crystal.", "The ground state's two gaps alone don't show whether spin–orbit coupling has inverted the bands.", "Where empty 5f levels set the gap, that in r²SCAN+rVV10 can be far narrower than a hybrid functional's, and we haven't tested it against measurement.", "With spin–orbit coupling a gap in r²SCAN+rVV10 is usually too narrow, unless the bands are inverted, so it needn't be nearer the real one than the gap without."], "values": {"magnetic_order": "none", "kind_of_order_is_decided_in_this_method": true, "net_moment_μB_per_formula_unit": 0.0}, "structure": {"cell": {"a": 6.57, "c": 4.312}, "sites": [["Cs", "2e", 0, 0.5, 0.5], ["Pu", "1a", 0, 0, 0], ["O", "1b", 0, 0, 0.5], ["O", "4j", 0.2008, 0.2008, 0]], "relaxed_in": "r²SCAN+rVV10", "starting_structure": "a calculated one from the Alexandria database"}, "ground_state": {"method": "r²SCAN+rVV10", "program": "dft", "energy_above_hull_meV_per_atom": 96}, "notes_on_the_results": {"notes": ["No moments survive from a start with parallel spins. The first, coarse run had moments, which died in the relaxation."]}}